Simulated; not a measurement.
{"title": "First ligand exchange, on β-Si₃N₄(0001) with 6.0 NH₂ and 6.0 NH per nm²: Al(iBu)₃ binds at N–H and loses iBu as isobutane", "sort": "first ligand exchange", "process": "Steps of this sort occur in a precursor's half-cycle of atomic layer deposition. These molecules and this surface are one of many combinations that were calculated for comparison, and need not be a working process.", "equation": "N–H* + Al(iBu)₃ → N–Al(iBu)₂* + isobutane", "notation": "A star marks what is bound to the surface. iBu is isobutyl.", "surface": "β-Si₃N₄(0001) with 6.0 NH₂ and 6.0 NH per nm²", "molecules": ["Al(iBu)₃, triisobutylaluminium (TIBA)", "isobutane"], "series": [{"series": "on several surfaces: Al(iBu)₃ binds at X–H and loses iBu as isobutane", "what_changes": "the surface", "here": "β-Si₃N₄(0001) with 6.0 NH₂ and 6.0 NH per nm²"}, {"series": "on β-Si₃N₄(0001) with 6.0 NH₂ and 6.0 NH per nm²: AlL₃ binds at N–H and loses L as HL", "what_changes": "the ligand L", "here": "iBu"}], "method": {"slab": "The slab was cut from the bulk crystal, with five atomic planes. Its lowest layers are held at the bulk's places, and their cut bonds are capped with H. Its top was annealed with the learned potential PET-MAD-S 1.6, and r²SCAN+rVV10 then chose among several forms. The cell has r²SCAN+rVV10's own lattice constants. The crystal's own narrow channels run straight through the slab, to its held back. For this record DFT relaxed all but the 60 held atoms of the slab's 159 (Si₄₅N₆₉H₄₅), in a periodic cell of 13.16 by 13.16 Å at 120° (1.50 nm²) that is 27.5 Å high. Any DFT that went into making the slab beforehand, as for its lattice constants, was done in our DFT code, another plane-wave PAW code.", "dft": "Plane-wave PAW DFT in VASP 6.6.1, with a cutoff of 500 eV, the Γ point alone, Gaussian smearing of 0.01 eV and a dipole correction. Each gas is one molecule in a box, at the same cutoff. The PAW datasets are VASP's Al, C_GW_new, H_GW, N_GW_new and Si, whose projectors are applied in real space on slabs. Structures were converged on r²SCAN+rVV10's own forces, to 0.03 eV/Å unless a doubt says otherwise, by our optimiser, in which a learned potential only chooses the next point. Each energy is then a single point from a fresh start, with its total moment held at a whole number. Where a closed shell on a slab had orbitals that polarise easily, or a narrow gap, a start with opposed moments was tried too, and a triplet if that won, if the gap was narrow or, in r²SCAN+rVV10, if one atom had filled and empty levels close together. A molecule with a small gap was tried at other total moments. Other methods began from r²SCAN+rVV10's moments, and on a slab kept an open shell's total. The lowest state is given, and that search can miss a lower one. The values in HSE06-D3(BJ), rev-vdW-DF2 and RPBE are such single points on r²SCAN+rVV10's structures, and not those methods' own minima or saddles. RPBE has no dispersion term, so can put a state that dispersion binds, as it does a large adsorbed molecule, far too high. The values on a finer k-mesh are single points on the same structures. Short launches in RPBE start each run, seed its spins, and print the charges of r²SCAN+rVV10's orbitals, which they then hold still. Their energies and forces, of which VASP can warn, aren't used.", "search": "Paths were searched with the potential PET-MAD (PET-MAD-S 1.6, learned from r²SCAN without spin), with D3(BJ) added. From 18 choices of reacting atoms it relaxed 224 poses with the bonds half made, tried to climb from 32 of them to saddles, and drove the bonds from 20 other starts, and found 47 paths, repeats included. The choices were of these sorts: at an NH₂ bonded to one Si, with that group's own hydrogen; at an NH bonded to two Si, with that group's own hydrogen; at an NH₂ bonded to one Si, with the proton of a neighbour, an NH bonded to two Si; at an NH bonded to two Si, with the proton of a neighbour, an NH₂ bonded to one Si; at an NH bonded to two Si, with that group's own hydrogen, from a start that also touches an NH₂ bonded to one Si; at an NH₂ bonded to one Si, with that group's own hydrogen, from a start that also touches an NH bonded to two Si; at an NH₂ bonded to one Si, with that group's own hydrogen, from a start that also touches an NH₂ bonded to one Si. A second learned potential made 192 further searches for saddles and relaxed 200 poses of the adsorbed gas. 9 of the lowest paths were then tried in DFT. The record gives one that runs downhill from the gas if there is one, and otherwise the lowest, preferring those without side reactions. Each saddle has a negative curvature in DFT, and was followed down on both sides. A lower path, or another reaction altogether, may exist. Any barrier between the gas and the path's start wasn't searched for in DFT.", "clusters": "A value “on a cluster” is the slab's in HSE06-D3(BJ), plus the named method's less HSE06-D3(BJ)'s on C12H36AlN3Si2, which is cut from each structure around the reacting atoms, with H on its 5 cut bonds. A gas is its own cluster. Those runs are PySCF's, all-electron and scalar-relativistic (X2C), with density fitting and no counterpoise correction. The functionals are in x2c-TZVPPall with added diffuse functions, and the VV10 and rVV10 terms are evaluated on densities that were converged without them. Whatever the cluster leaves out, such as most of a molecule's binding by dispersion, stays the hybrid's. As a test of the cut, the change from r²SCAN+rVV10 to HSE06-D3(BJ) in the barrier differs by 0.01 eV between cluster and slab, or 1% of that value. In six other cases, ωB97M-V's values on a cluster lay a mean 0.07 eV (6%) from its values on the whole slab in our DFT code, mostly binding more, and 0.19 eV (25%) for one adsorption.", "zero_point_terms": "They are harmonic, from the vibrations of 16 atoms at and around the reacting bonds, with all the others held. Each is for r²SCAN+rVV10's own states, and needn't suit a method whose value is between others. None is given for a value whose free molecule isn't wholly among those atoms. DFT's are from central differences of 0.03 Å, which soften the turning of an X–H, so that a free H₂'s or HF's reads up to about 200i cm⁻¹. "}, "known_errors": ["This sort of step missed our check against measurements. Against 4 measured apparent activation energies, of silanes with silica's OH and of water with Al–CH₃, with zero-point terms added, r²SCAN+rVV10 was off by 0.27 eV on average (31% of their mean size), and too low in 2. On the same structures the error was 0.26 eV (30%) in HSE06-D3(BJ), 0.28 eV (33%) in rev-vdW-DF2, 0.48 eV (56%) in RPBE. Of 5 differences over 0.3 eV between those cases, r²SCAN+rVV10 had the right sign in 3, and was off by 0.45 eV (55%) on average. One reference was measured in supercritical CO₂, and one is our slope through two measured rates. No barrier of a metal precursor, or on a nitride, was checked. As a rough test of energies, one molecule's ligand exchanges in r²SCAN+rVV10 released this share of a whole cycle's measured heat, which includes the film's condensation: 72% for Al₂O₃. These checks, and any counts of repeated searches, are from calculations in our DFT code, another code. On our DFT code's structures for 81 cases, VASP's barriers and energies differed from that code's by a mean 0.016 eV in r²SCAN+rVV10 (1.4% of their mean size), by 0.009 eV or less in HSE06-D3(BJ) and RPBE (under 1%), and by 0.031 eV in rev-vdW-DF2 (3%). In the 38 quickest of 64 cases that were repeated whole, r²SCAN+rVV10's values differed by a median 0.013 eV (1%). But three of those searches ended with another path or site, and had values up to fourfold, or 1.5 eV, apart.", "In 97 random steps of this kind, searched with one potential, a second search with twice the tries found a path more than 0.1 eV lower, or one with no barrier, in 16, where barriers averaged 0.9 eV. Three slower ones hadn't ended, and neither search can find a mechanism that wasn't among its routes.", "In our DFT code, a finer k-mesh moved barriers and reaction energies by under 0.01 eV on average (under 1%), and by 0.17 eV at most.", "Energies are electronic ones, extrapolated to no smearing, with no zero-point, thermal or entropy terms and no spin–orbit coupling. They hold for this slab and coverage, and the slab's size wasn't varied for this case."], "reacting_bonds": {"site_and_mechanism": "at an NH₂ bonded to one Si, with that group's own hydrogen", "bonds_to_form": ["H137–C164", "Al160–N134"], "bonds_to_break": ["N134–H137", "Al160–C164"]}, "outcome": "One saddle was found on the path.", "values": [{"quantity": "barrier", "definition": "The energy of the saddle less that of the adsorbed complex. The path itself starts 0.16 eV above the latter, and no barrier between those two was calculated.", "eV": {"r²SCAN+rVV10": 1.3, "HSE06-D3(BJ)": 1.33, "rev-vdW-DF2": 1.23, "RPBE": 1.17, "ωB97M-V on a cluster": 1.49, "r²SCAN+rVV10 on a finer k-mesh": 1.3}, "agreement": "The slab's 3 methods with dispersion span 0.10 eV, or 8% of r²SCAN+rVV10's value.", "zero_point_term_to_add_eV": {"r²SCAN+rVV10": -0.1}}, {"quantity": "saddle's energy from the gas", "definition": "The energy of the saddle less that of the reactants apart. It's negative where the saddle lies below the gas's level.", "eV": {"r²SCAN+rVV10": -0.52, "HSE06-D3(BJ)": -0.53, "rev-vdW-DF2": -0.36, "RPBE": 1.27, "ωB97M-V on a cluster": -0.36, "r²SCAN+rVV10 on a finer k-mesh": -0.52}, "agreement": "The slab's 3 methods with dispersion agree on the sign, and span 0.17 eV, or 33% of r²SCAN+rVV10's value. RPBE, without dispersion, has the opposite sign to r²SCAN+rVV10."}, {"quantity": "reverse barrier", "definition": "The energy of the saddle less that of the path's end.", "eV": {"r²SCAN+rVV10": 1.36, "HSE06-D3(BJ)": 1.43, "rev-vdW-DF2": 1.38, "RPBE": 1.66, "ωB97M-V on a cluster": 1.61, "r²SCAN+rVV10 on a finer k-mesh": 1.36}, "agreement": "The slab's 3 methods with dispersion span 0.07 eV, or 5% of r²SCAN+rVV10's value.", "zero_point_term_to_add_eV": {"r²SCAN+rVV10": -0.11}}, {"quantity": "largest rise", "definition": "Each method's own largest rise from one state to a later one, between the reactants and the products, among the states that it calculated. In r²SCAN+rVV10 it's from the adsorbed complex to the saddle.", "eV": {"r²SCAN+rVV10": 1.3, "HSE06-D3(BJ)": 1.33, "rev-vdW-DF2": 1.23, "RPBE": 1.27, "ωB97M-V on a cluster": 1.49, "r²SCAN+rVV10 on a finer k-mesh": 1.3}, "agreement": "The slab's 3 methods with dispersion span 0.10 eV, or 8% of r²SCAN+rVV10's value.", "zero_point_term_to_add_eV": {"r²SCAN+rVV10": -0.1}}, {"quantity": "adsorption energy", "definition": "The energy of the adsorbed complex less that of the reactants apart. It's negative where the gas binds, before it reacts. Only places near the reacting sites were searched.", "eV": {"r²SCAN+rVV10": -1.82, "HSE06-D3(BJ)": -1.87, "rev-vdW-DF2": -1.59, "RPBE": 0.09, "ωB97M-V on a cluster": -1.85, "r²SCAN+rVV10 on a finer k-mesh": -1.83}, "agreement": "The slab's 3 methods with dispersion agree on the sign, and span 0.28 eV, or 15% of r²SCAN+rVV10's value. RPBE, without dispersion, has the opposite sign to r²SCAN+rVV10."}, {"quantity": "reaction energy", "definition": "The energy of the products apart less that of the reactants apart. It's negative where the step releases energy. The surface after was relaxed from this path's end, and may not be in its lowest form.", "eV": {"r²SCAN+rVV10": -1.53, "HSE06-D3(BJ)": -1.6, "rev-vdW-DF2": -1.45, "RPBE": -0.82, "ωB97M-V on a cluster": -1.6, "r²SCAN+rVV10 on a finer k-mesh": -1.53}, "agreement": "The slab's 3 methods with dispersion agree on the sign, and span 0.15 eV, or 10% of r²SCAN+rVV10's value. RPBE, without dispersion, has the same sign as r²SCAN+rVV10."}, {"quantity": "reaction energy to the lowest product found", "definition": "The same equation's energy, to the lowest product of a separate search over sites and conformers, which a learned potential proposed and DFT relaxed. No path to that product was calculated. This case's series take this value. Its route or site, before it relaxed: at an NH₂ bonded to one Si, with that group's own hydrogen, from a start that also touches an NH bonded to two Si. In it N101 is bonded to H125, Si89 and Si65; N153 is bonded to H159, Si93 and Al160; Al160 is bonded to N153, C177, C190 and N143. It's the lower of the two in r²SCAN+rVV10, but in RPBE the product of the plain reaction energy lies lower.", "eV": {"r²SCAN+rVV10": -1.88, "HSE06-D3(BJ)": -1.89, "rev-vdW-DF2": -1.7, "RPBE": -0.77, "r²SCAN+rVV10 on a finer k-mesh": -1.88}, "agreement": "The slab's 3 methods with dispersion agree on the sign, and span 0.19 eV, or 10% of r²SCAN+rVV10's value. RPBE, without dispersion, has the same sign as r²SCAN+rVV10."}, {"quantity": "reaction energy before anything leaves", "definition": "The energy of the path's end less that of the reactants apart.", "eV": {"r²SCAN+rVV10": -1.88, "HSE06-D3(BJ)": -1.96, "rev-vdW-DF2": -1.74, "RPBE": -0.39, "ωB97M-V on a cluster": -1.97, "r²SCAN+rVV10 on a finer k-mesh": -1.89}, "agreement": "The slab's 3 methods with dispersion agree on the sign, and span 0.22 eV, or 12% of r²SCAN+rVV10's value. RPBE, without dispersion, has the same sign as r²SCAN+rVV10."}, {"quantity": "desorption energy of what leaves", "definition": "The energy of the products apart less that of the path's end. It includes the surface's relaxation afterwards, and no barrier to it was searched for.", "eV": {"r²SCAN+rVV10": 0.35, "HSE06-D3(BJ)": 0.36, "rev-vdW-DF2": 0.29, "RPBE": -0.43, "ωB97M-V on a cluster": 0.37, "r²SCAN+rVV10 on a finer k-mesh": 0.35}, "agreement": "The slab's 3 methods with dispersion agree on the sign, and span 0.07 eV, or 20% of r²SCAN+rVV10's value. RPBE, without dispersion, has the opposite sign to r²SCAN+rVV10."}], "rate_constants": {"about": "log₁₀ of rates in s⁻¹ over one saddle at one site, by harmonic transition-state theory. Each takes its method's energies, and r²SCAN+rVV10's quantum vibrations of the atoms that the zero-point terms cover, with those under 50 cm⁻¹ raised to that. The spread is that of the methods with dispersion. It isn't the whole error, since tunnelling, other paths, anharmonic motion and the other atoms' entropy are left out. None is given where a barrier is too low for the theory, or from a molecule that the method binds by under 3kT. They haven't been checked against measurements, and aren't rates of growth or etching.", "tables": [{"of": "From the adsorbed complex over the saddle. The molecule can desorb instead, so this doesn't rank gases by how readily they react.", "rates": [{"celsius": 100, "log10_per_second": {"r²SCAN+rVV10": -3.6, "HSE06-D3(BJ)": -4.1, "rev-vdW-DF2": -2.8, "RPBE": null, "ωB97M-V on a cluster": -6.3}, "spread_in_decades": 3.5}, {"celsius": 200, "log10_per_second": {"r²SCAN+rVV10": -0.2, "HSE06-D3(BJ)": -0.6, "rev-vdW-DF2": 0.5, "RPBE": null, "ωB97M-V on a cluster": -2.3}, "spread_in_decades": 2.8}, {"celsius": 300, "log10_per_second": {"r²SCAN+rVV10": 2.0, "HSE06-D3(BJ)": 1.7, "rev-vdW-DF2": 2.6, "RPBE": null, "ωB97M-V on a cluster": 0.3}, "spread_in_decades": 2.3}, {"celsius": 400, "log10_per_second": {"r²SCAN+rVV10": 3.6, "HSE06-D3(BJ)": 3.3, "rev-vdW-DF2": 4.1, "RPBE": null, "ωB97M-V on a cluster": 2.1}, "spread_in_decades": 2.0}]}, {"of": "Backwards from the path's end over the saddle. The molecule can desorb instead, so this doesn't rank gases by how readily they react.", "rates": [{"celsius": 100, "log10_per_second": {"r²SCAN+rVV10": -4.5, "HSE06-D3(BJ)": -5.4, "rev-vdW-DF2": -4.8, "RPBE": null, "ωB97M-V on a cluster": -7.8}, "spread_in_decades": 3.3}, {"celsius": 200, "log10_per_second": {"r²SCAN+rVV10": -0.9, "HSE06-D3(BJ)": -1.6, "rev-vdW-DF2": -1.2, "RPBE": null, "ωB97M-V on a cluster": -3.6}, "spread_in_decades": 2.7}, {"celsius": 300, "log10_per_second": {"r²SCAN+rVV10": 1.4, "HSE06-D3(BJ)": 0.8, "rev-vdW-DF2": 1.2, "RPBE": null, "ωB97M-V on a cluster": -0.8}, "spread_in_decades": 2.2}, {"celsius": 400, "log10_per_second": {"r²SCAN+rVV10": 3.0, "HSE06-D3(BJ)": 2.5, "rev-vdW-DF2": 2.9, "RPBE": null, "ωB97M-V on a cluster": 1.2}, "spread_in_decades": 1.8}]}]}, "notes": ["HSE06-D3(BJ)'s exact exchange is on VASP's coarser grid (PRECFOCK = Fast). "], "states": {"about": "All of these are r²SCAN+rVV10's, unless a key names another method. An atom's number is its place in the cell, and a bonded neighbour is any atom within about 1.3 times the sum of the covalent radii, which at a saddle can be a mere contact. Energies count from the surface before the step, with any arriving gas far away. An imaginary wavenumber is from DFT's curvature along a direction that the optimiser's model gave, so its size is roughly a lower limit. Stiff vibrations are the harmonic ones above 1300 cm⁻¹, of the atoms around the reacting bonds alone. A slab's gap and edges are those of the whole thin slab at its k-points, surface states and underside included, so they aren't the material's own. Where a molecule has no bound empty level, its LUMO is a state of its box. The dipole is the whole cell's, and is positive where its positive end is on top. Bader's charges are from VASP's smooth valence density, in basins that critic2 found, and in tests lay up to 0.23 e from those of our DFT code (about 6% of Si's, and 10% of H's). ", "in_order": [{"state": "the surface before the step", "is": "a minimum", "lengths_Å": {"N134–H137": 1.01}, "stiff_vibrations_per_cm": [1526, 3502, 3602], "bonded_neighbours_Å": {"N134": "H140 1.01, H137 1.01, Si86 1.73", "H137": "N134 1.01"}, "bader_charges_e": {"N134": -1.65, "H137": 0.41}, "gap_eV": {"r²SCAN+rVV10": 3.7, "HSE06-D3(BJ)": 4.14}, "band_edges_from_the_vacuum_eV": {"r²SCAN+rVV10": {"highest_filled": -4.24, "lowest_empty": -0.54}, "HSE06-D3(BJ)": {"highest_filled": -4.87, "lowest_empty": -0.73}}, "dipole_e_Å": 0.75}, {"state": "the arriving gas", "is": "a molecule of AlC₁₂H₂₇", "lengths_Å": {"Al160–C164": 1.97}, "bonded_neighbours_Å": {"Al160": "C177 1.96, C164 1.97, C190 1.97", "C164": "H173 1.10, H172 1.10, C162 1.54, Al160 1.97"}, "bader_charges_e": {"Al160": 2.22, "C164": -0.62}, "homo_lumo_gap_eV": {"r²SCAN+rVV10": 5.05, "HSE06-D3(BJ)": 5.78}}, {"state": "the adsorbed complex", "is": "a minimum off the path, the lowest that was found with the gas whole, which may lie at another site", "energy_eV": -1.82, "lengths_Å": {"Al160–C164": 2.0, "Al160–N143": 2.06, "Al160–H147": 2.46}, "bonded_neighbours_Å": {"N143": "H147 1.02, H149 1.03, Si89 1.79, Al160 2.06", "H147": "N143 1.02", "Al160": "C164 2.00, C177 2.00, C190 2.00, N143 2.06", "C164": "H172 1.10, H173 1.10, C162 1.53, Al160 2.00"}, "bader_charges_e": {"N143": -1.74, "H147": 0.44, "Al160": 2.29, "C164": -0.61, "sum over the atoms from the gas": -0.02}, "gap_eV": {"r²SCAN+rVV10": 4.05, "HSE06-D3(BJ)": 4.68}, "dipole_e_Å": -0.07, "other_bonds_since_the_reactants": "N143–Al160 formed"}, {"state": "the path's start", "is": "a minimum", "energy_eV": -1.66, "lengths_Å": {"H137–C164": 2.56, "Al160–N134": 2.05, "N134–H137": 1.02, "Al160–C164": 2.01}}, {"state": "the saddle", "is": "a saddle", "energy_eV": -0.52, "lengths_Å": {"H137–C164": 1.43, "Al160–N134": 1.92, "N134–H137": 1.36, "Al160–C164": 2.19}, "angles_deg": {"N134–H137–C164": 160, "Al160–C164–H137": 53, "H137–N134–Al160": 62, "C164–Al160–N134": 84}, "imaginary_wavenumber_per_cm": 1364, "bonded_neighbours_Å": {"N134": "H140 1.03, Si86 1.74, Al160 1.92", "H137": "Al160 1.76", "Al160": "H137 1.76, N134 1.92, C177 1.98, C190 1.98, C164 2.19", "C164": "H173 1.10, H172 1.10, C162 1.55, Al160 2.19"}, "bader_charges_e": {"N134": -1.87, "H137": 0.31, "Al160": 2.31, "C164": -0.52}, "gap_eV": {"r²SCAN+rVV10": 3.84, "HSE06-D3(BJ)": 4.39}, "dipole_e_Å": 0.4}, {"state": "the path's end", "is": "a minimum", "energy_eV": -1.88, "lengths_Å": {"H137–C164": 1.09, "Al160–N134": 1.79, "N134–H137": 3.14, "Al160–C164": 3.06}, "bonded_neighbours_Å": {"N134": "H140 1.03, Si86 1.72, Al160 1.79", "H137": "C164 1.09", "Al160": "N134 1.79, C177 1.97, C190 1.97", "C164": "H172 1.09, H137 1.09, H173 1.10, C162 1.52"}, "bader_charges_e": {"N134": -2.02, "H137": -0.01, "Al160": 2.27, "C164": -0.01}, "gap_eV": {"r²SCAN+rVV10": 3.67, "HSE06-D3(BJ)": 4.19}, "dipole_e_Å": 0.61}, {"state": "the surface after the step", "is": "a minimum", "lengths_Å": {"Al160–N134": 1.78}, "stiff_vibrations_per_cm": [1422, 1448, 2949, 2973, 3023, 3024, 3314], "bonded_neighbours_Å": {"N134": "H140 1.03, Si86 1.72, Al160 1.78", "Al160": "N134 1.78, C190 1.97, C177 1.97"}, "bader_charges_e": {"N134": -2.03, "Al160": 2.26}, "gap_eV": {"r²SCAN+rVV10": 3.55, "HSE06-D3(BJ)": 4.17}, "band_edges_from_the_vacuum_eV": {"r²SCAN+rVV10": {"highest_filled": -4.44, "lowest_empty": -0.89}, "HSE06-D3(BJ)": {"highest_filled": -5.03, "lowest_empty": -0.86}}, "dipole_e_Å": 0.59}, {"state": "the leaving gas", "is": "a molecule of C₄H₁₀", "lengths_Å": {"H137–C164": 1.09}, "stiff_vibrations_per_cm": [1329, 1391, 1486, 1487, 2989, 3006, 3077, 3089], "bonded_neighbours_Å": {"H137": "C164 1.09", "C164": "H137 1.09, H173 1.09, H172 1.10, C162 1.53"}, "bader_charges_e": {"H137": 0.0, "C164": 0.03}, "homo_lumo_gap_eV": {"r²SCAN+rVV10": 7.73, "HSE06-D3(BJ)": 8.12}}]}, "structures": {"about": "Positions in Å of the reacting groups and the atoms that hold them, with the vacuum along +z. The slab is periodic in its plane, so two bonded atoms may be printed a cell apart. The minima and saddles are r²SCAN+rVV10's.", "the path's start": "Si86 1.54 9.84 12.99; N134 2.03 8.90 14.43; H137 3.03 8.74 14.27; H140 1.65 7.96 14.28; Al160 2.17 9.13 16.46; C161 4.19 6.42 17.94; C162 4.60 7.89 17.88; C163 6.12 7.98 18.02; C164 4.09 8.55 16.60; H165 4.46 5.95 18.89; H166 3.11 6.30 17.79; H167 4.69 5.87 17.13; H168 4.17 8.39 18.76; H169 6.46 9.02 17.98; H170 6.61 7.44 17.19; H171 6.49 7.54 18.95; H172 4.36 7.89 15.76; H173 4.67 9.47 16.42; C174 -0.64 9.12 18.79; C175 -0.62 8.37 17.46; C176 -1.66 7.25 17.47; C177 0.79 7.85 17.15; H178 0.08 9.93 18.80; H179 -1.63 9.53 19.01; H180 -0.38 8.43 19.61; H181 -0.91 9.10 16.69; H182 -2.67 7.63 17.68; H183 -1.68 6.72 16.51; H184 -1.41 6.52 18.25; H185 0.72 7.04 16.40; H186 1.17 7.35 18.06; C187 2.80 13.25 17.84; C188 2.90 11.73 17.85; C189 2.64 11.20 19.25; C190 1.96 11.08 16.82; H191 3.49 13.71 18.55; H192 3.01 13.67 16.85; H193 1.78 13.56 18.11; H194 3.94 11.46 17.58; H195 2.69 10.10 19.29; H196 3.36 11.59 19.97; H197 1.64 11.49 19.59; H198 0.92 11.34 17.09; H199 2.13 11.56 15.84", "the saddle": "Si86 1.52 9.81 13.04; N134 1.86 8.91 14.49; H137 3.00 8.67 15.18; H140 1.55 7.95 14.30; Al160 1.84 9.25 16.38; C161 3.85 6.49 17.57; C162 4.13 7.99 17.64; C163 5.53 8.25 18.19; C164 3.95 8.65 16.25; H165 3.87 6.04 18.57; H166 2.88 6.28 17.11; H167 4.63 6.01 16.97; H168 3.42 8.43 18.36; H169 5.74 9.32 18.27; H170 6.28 7.81 17.51; H171 5.66 7.79 19.17; H172 4.56 8.06 15.56; H173 4.41 9.65 16.25; C174 -0.79 9.22 18.86; C175 -0.75 8.43 17.56; C176 -1.76 7.28 17.60; C177 0.68 7.92 17.27; H178 -0.10 10.06 18.84; H179 -1.80 9.61 19.06; H180 -0.51 8.58 19.70; H181 -1.06 9.12 16.76; H182 -2.78 7.64 17.78; H183 -1.75 6.71 16.67; H184 -1.50 6.59 18.41; H185 0.62 7.07 16.58; H186 1.09 7.51 18.20; C187 3.01 13.17 17.98; C188 2.91 11.65 17.97; C189 2.52 11.15 19.36; C190 1.93 11.16 16.89; H191 3.72 13.53 18.73; H192 3.33 13.57 17.00; H193 2.03 13.61 18.21; H194 3.91 11.25 17.74; H195 2.41 10.07 19.40; H196 3.26 11.45 20.11; H197 1.56 11.59 19.66; H198 0.92 11.50 17.16; H199 2.16 11.67 15.95", "the path's end": "Si86 1.53 9.81 13.04; N134 1.94 8.94 14.46; H137 3.41 7.06 16.51; H140 1.75 7.95 14.26; Al160 1.81 9.28 16.21; C161 5.37 5.66 17.84; C162 5.09 7.16 17.90; C163 6.39 7.94 18.08; C164 4.35 7.62 16.65; H165 5.89 5.32 18.74; H166 4.44 5.09 17.75; H167 6.00 5.42 16.98; H168 4.45 7.35 18.77; H169 6.20 9.02 18.08; H170 7.08 7.72 17.26; H171 6.89 7.68 19.01; H172 4.95 7.49 15.75; H173 4.13 8.70 16.72; C174 -0.48 9.15 18.99; C175 -0.55 8.36 17.68; C176 -1.52 7.19 17.82; C177 0.85 7.90 17.24; H178 0.20 10.00 18.91; H179 -1.47 9.52 19.28; H180 -0.11 8.51 19.79; H181 -0.97 9.04 16.92; H182 -2.52 7.52 18.11; H183 -1.60 6.63 16.88; H184 -1.16 6.49 18.58; H185 0.76 7.05 16.55; H186 1.39 7.52 18.12; C187 3.78 12.68 18.16; C188 3.51 11.22 17.81; C189 3.39 10.39 19.09; C190 2.26 11.06 16.93; H191 4.68 12.79 18.77; H192 3.90 13.30 17.27; H193 2.94 13.09 18.74; H194 4.39 10.85 17.25; H195 3.20 9.34 18.88; H196 4.30 10.46 19.70; H197 2.55 10.76 19.70; H198 1.40 11.43 17.50; H199 2.34 11.74 16.06"}, "run_times": ["search for the step's paths with the learned potential PET-MAD and D3(BJ) (199 atoms): 5,607 s on 16 vCPUs (Intel Xeon).", "first guesses at the step's saddles with the learned potential PET-MAD and D3(BJ) (199 atoms): 940 s on 16 vCPUs (AMD EPYC).", "searches for saddles and their ends with a learned potential, and not DFT, 3 runs (199 atoms): 51 to 552 s each on one shared H100.", "relaxations with a learned potential, and not DFT, 2 runs (185 to 199 atoms): 67 to 92 s each on one shared H100.", "checks of the proposed structures with the learned potential PET-MAD and D3(BJ), 2 runs (199 atoms): 114 to 1,090 s each on 8 vCPUs (AMD EPYC, Intel Xeon).", "search for the lowest product with the learned potential PET-MAD and D3(BJ) (199 atoms): 1,055 s on 16 vCPUs (AMD EPYC).", "single points of a molecule or a capped cluster in HSE06-D3(BJ), ωB97M-V, r²SCAN+rVV10, in a triple-zeta basis, in PySCF, 2 runs (14 atoms): 51 to 56 s each on 8 vCPUs (AMD EPYC, Intel Xeon).", "single points of a molecule or a capped cluster in HSE06-D3(BJ), ωB97M-V, r²SCAN+rVV10, in a triple-zeta basis, in PySCF, 2 runs (40 atoms): 228 to 439 s each on 16 vCPUs (AMD EPYC, Intel Xeon).", "single points of a molecule or a capped cluster in HSE06-D3(BJ), ωB97M-V, r²SCAN+rVV10, in a triple-zeta basis, in PySCF, in which at least one calculation stopped for want of memory, 3 runs (54 atoms): 188 to 307 s each on 16 vCPUs (AMD EPYC, Intel Xeon).", "single points of a molecule or a capped cluster in HSE06-D3(BJ), ωB97M-V, r²SCAN+rVV10, in a triple-zeta basis, in PySCF, 3 runs (54 atoms): 488 to 797 s each on 32 vCPUs (AMD EPYC, Intel Xeon)."]}